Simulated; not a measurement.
{"formula": "KHgScF6", "space_group": "P-31c", "property": "refractive index and optical absorption", "method": {"name": "r²SCAN by independent particles, moved to HSE06's gap, without excitons, local fields, phonons or spin–orbit coupling", "program": "dft", "known_error": "In our tests on 54 crystals with direct gaps over 1.2 eV, it missed the refractive index measured below the gap by 3% on average, while Abbe numbers were about a quarter too high, and absorption near the edge was often only half the measured."}, "notes": ["If p, d or f levels of Hg form a band edge, spin–orbit coupling mixes them, which can brighten a weak or forbidden transition, though not one that parity forbids, and can shrink the spread between polarisations.", "The onsets rest on HSE06's gap, which is too narrow in such halides, and leave out excitons, which lower a real edge and so take back part of that error. In our tests on five, that gap lay from 1.5 eV under the measured edge of absorption to 0.3 above it.", "The remaining notes are on the crystal's structure and ground state.", "The gap of a halide in r²SCAN is typically 25 to 35% too narrow, by our tests.", "With spin–orbit coupling a gap in r²SCAN is usually too narrow, so it needn't be nearer the real one than the gap without."], "caution": "Some of these results are doubtful; see the notes after them.", "structure": {"cell": {"a": 5.888, "c": 10.543}, "sites": [["K", "2b", 0, 0, 0], ["Hg", "2c", "1/3", "2/3", 0.25], ["Sc", "2d", "2/3", "1/3", 0.25], ["F", "12i", 0.0361, 0.3897, 0.6446]], "relaxed_in": "r²SCAN", "starting_structure": "a calculated one from the Alexandria database"}, "values": {"refractive_index_at_long_wavelengths": 1.48, "electronic_permittivity": 2.19, "refractive_index_at_589_nm": 1.49, "refractive_index_at_589_nm_by_polarisation": {"across c": 1.51, "along c": 1.46}, "birefringence_at_long_wavelengths": 0.044, "birefringence_at_589_nm": 0.047, "abbe_number": 57, "onset_of_direct_absorption_at_1_per_μm_eV": 5.9, "onset_above_band_gap_eV": 0.51, "onset_of_direct_absorption_at_10_per_μm_eV": 6.82, "direct_absorption_at_589_nm_per_μm": 0, "efficiency_of_an_ideal_solar_cell_0.5_μm_thick_by_direct_absorption_percent": 0.0}, "ground_state": {"method": "r²SCAN", "program": "dft", "energy_above_hull_meV_per_atom": 54, "magnetic_order": "none"}, "notes_on_the_results": {"notes": ["Every transition is moved up by 1.41 eV, which makes the least direct gap 5.40 eV, as in HSE06. That is also its band gap.", "The transition across r²SCAN's least direct gap, at Γ, is weak: its Kane energy 2|p|²/m is 0.08 eV, as a mean over polarisations (0.13 across c and 0.00 along c). That is summed over the 4 transitions within about 0.03 eV of the lowest. The first transition at that point whose mean Kane energy is 1 eV or more lies 1.30 eV higher.", "Direct absorption that is under 1 per μm, but can still matter in a thick piece, begins at the least direct gap of 5.40 eV.", "Some polarisation reaches 1 per μm at 5.76 eV, and at 6.64 eV all of them do, a spread of 0.88 eV. By axis, it is first reached at 5.76 eV across c and 6.51 eV along c. In between, the strongest absorption falls back to 0.28 per μm, at 6.48 eV.", "Up to 12 eV, the mean ε₂, smoothed by 0.1 eV, has peaks of 1.7 at 7.5 eV, 1.5 at 8.7 eV, 2.0 at 9.9 eV and 2.3 at 11.7 eV.", "Spin–orbit coupling, which is left out, narrows the least direct gap by 0.15 eV, and may move the onsets by as much."]}, "run_times": {"this_property": ["HSE06 single point (18 atoms, 32 k-points): 21 s on 16 vCPUs (Intel Xeon).", "r²SCAN single point with independent-particle optics (18 atoms, 75 k-points, 156 bands, k·p interpolation between the k-points): 1.9 min on 4 vCPUs (Intel Xeon).", "r²SCAN single point with independent-particle optics (18 atoms, 75 k-points, 1 k-point for the optics, 45 empty bands): 27 s on 4 vCPUs (Intel Xeon).", "Together these used 15 vCPU-minutes."]}}